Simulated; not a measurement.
{"formula": "Ta0.233W0.767B", "space_group": "Cmcm", "property": "random alloy", "of": {"alloy": "Ta1-xWxB", "x": 0.767}, "method": {"name": "r²SCAN on a special quasirandom cell of 60 atoms, at 0 K and without the entropy of mixing", "program": "The DFT code, and icet 4.0 for the arrangement", "known_error": "We have no test on such alloys, and in our tests on eight alloys of two metals, the mixing energy missed the measured or fitted one by 17 meV per atom on average, and by 48 in Cu–Au."}, "notes": ["Neither end member was found to have moments, and the cell was calculated without spin.", "The formation energy is relative to bcc W, bcc Ta and α-rhombohedral B.", "Our list of phases has no other structure of this formula, so none was compared."], "values": {"mixing_energy_meV_per_atom": -7.2, "interaction_parameter_eV_per_shared_site": -0.081, "formation_energy_eV_per_atom": -0.493, "density_g_per_cm3": 15.29, "volume_Å3_per_atom": 10.53, "volume_above_vegards_law_percent": -0.1}, "structure": {"cell": {"a": 3.192, "b": 8.515, "c": 3.1}, "sites": [[{"Ta": 0.233, "W": 0.767}, "4c", 0, 0.1448, 0.25], ["B", "4c", 0, 0.4392, 0.25]], "relaxed_in": "r²SCAN", "starting_structure": "one between the relaxed TaB and WB, both begun in the structure of TaB, which is a measured one from the Crystallography Open Database"}, "ground_state": {"method": "r²SCAN", "program": "dft", "energy_above_hull_meV_per_atom": 9}, "notes_on_the_results": {"notes": ["Among measured and predicted phases the hull is of WB (I4_1/amd) and TaWB2 (Amm2), and lies 16 meV per atom below the end members in this structure, from which the mixing energy is taken.", "The mixing energy takes the end members on the cell's own k-points, and would be −7.0 meV per atom with them on their usual meshes. In our tests on small cells of metals, the k-points left errors of up to 4 meV per atom in the mixing energy.", "The structure is the supercell's average, in TaB's symmetry, and the atoms lie up to 0.03 Å from its sites. A learned potential took the relaxation's first steps, and DFT finished it."]}, "run_times": {"this_property": ["r²SCAN single point, 8 runs (4 atoms): from 4 s (200 k-points, spin-polarised) to 10 s (672 k-points, light settings) on 4 vCPUs, summing to 55 s.", "r²SCAN single point, 3 runs: from 11 s (4 atoms, 2,250 k-points) to 2.6 min (60 atoms, 150 k-points) on 16 vCPUs, summing to 3.0 min.", "r²SCAN relaxation, 3 runs (4 atoms): from 5 s (864 k-points, 4 steps) to 60 s (4,480 k-points, 6 steps) on 4 vCPUs, summing to 76 s.", "r²SCAN relaxation, 2 runs: 15 s (4 atoms, 4,992 k-points, 6 steps) and 2.6 min (60 atoms, 80 k-points, 5 steps) on 16 vCPUs (AMD EPYC).", "r²SCAN single point with band energies, 2 runs (4 atoms): 10 s (972 k-points, bands at 704 k-points) and 12 s (1,080 k-points, bands at 775 k-points) on 4 vCPUs.", "r²SCAN single point with density of states (4 atoms, 4,000 k-points): 9 s on 4 vCPUs (AMD EPYC).", "r²SCAN+SOC single point with density of states (4 atoms, 4,000 k-points): 45 s on 4 vCPUs (Intel Xeon 6975P-C).", "The learned potential PET-MAD, first guess at the structure, which DFT may not use (4 atoms): 11 s on 4 vCPUs (AMD EPYC).", "The learned potential PET-MAD, relaxations of the shaken end members, with the choice of their supercell (60 atoms): 20 s on 4 vCPUs (Intel Xeon).", "icet and the learned potential PET-MAD, search for a special quasirandom structure, and its relaxation to start DFT from (60 atoms): 35 s on 4 vCPUs (Intel Xeon).", "Together these used 1.9 vCPU-hours.", "Of these, the runs added for a random alloy's supercell (methods run: r²SCAN, a learned potential) used 1.8 vCPU-hours.", "A calculation may also rest on runs that weren't added for it.", "Its runs, timed or not, include those on its pure end members."]}}